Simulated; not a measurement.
{"formula": "Ca3Mn2O7", "space_group": "Cmc2_1", "property": "lattice thermal conductivity", "of": {"temperature_K": 300}, "method": {"name": "the phonons' Boltzmann equation with three-phonon, four-phonon and isotope scattering but none by spins, and wave-like tunnelling between branches, on forces from r²SCAN+U", "program": "The DFT code, phono3py 4.13 and FourPhonon 1.3, with our own scripts for the force constants", "known_error": "In our test of r²SCAN near 300 K on 44 crystals that are bonded in three dimensions, it lay typically 13% above single crystals' measured values and 50% above polycrystals', and one in ten was off by a factor of 2. None of those was a metal or a magnet, or held hydrogen."}, "notes": ["The conductivity is a mean over directions, for the perfect lattice as it is at 0 K, whether or not that survives to this temperature.", "The force constants were fitted to the forces in 70 randomly displaced supercells, with Born charges found by perturbation theory with PBEsol+U, on the crystal as relaxed in that, with a U of 3.9 eV on Mn.", "The forces are those of the antiferromagnetic state that was calculated, at 0 K. Heat that the spins carry is left out, and so is their scattering of phonons. That scattering would lower the lattice's part, above all where the spins are disordered. In our test at 300 K, MnF₂, MnO and MnTe, and NiO and Fe₂O₃ with a U, came out at 0.7 to 1.4 times their measured conductivities, but Cr₂O₃ at 3.4 times.", "The strongest bonds set the cubic forces' share, which says little of a loosely held atom.", "The carriers' medians are weighted by the heat that each mode carries, and that of the free path needn't be the product of the other two. These medians follow whichever modes still carry the heat, so more scattering can raise them.", "Branches are counted from the lowest at each wavevector.", "The phonons' mesh has 294 wavevectors, and a listed mode's share of the heat is that of all its equivalent wavevectors together. The modes nearest Γ also stand for the longer waves that the mesh misses, so their shares, and those of the lowest frequencies, depend on the mesh.", "Tunnelling between branches is in the conductivity, and is left out of the shares of the heat and of the medians.", "An element's sites are numbered in the order in which the structure lists them.", "The heat capacity and the diffusivity too are the vibrations' alone.", "Wavevectors q are in the reciprocal axes of the conventional cell.", "The remaining notes are on the crystal's structure and ground state.", "In our tests on oxides, the gap in r²SCAN with a U missed measured ones by 0.5 eV on average, and was about as often too wide as too narrow.", "r²SCAN+U can choose the wrong magnetic order, or give one to a crystal that really has none."], "structure": {"cell": {"a": 19.328, "b": 5.244, "c": 5.243}, "sites": [["Ca", "4a", 0, 0.253, 0], ["Ca", "8b", 0.1866, 0.2562, 0.9436], ["Mn", "8b", 0.098, 0.2492, 0.4688], ["O", "4a", 0, 0.1929, 0.46], ["O", "8b", 0.0866, 0.4618, 0.7574], ["O", "8b", 0.108, 0.0373, 0.1822], ["O", "8b", 0.1955, 0.2913, 0.4743]], "relaxed_in": "r²SCAN+U (U = 1.7 eV on Mn)", "starting_structure": "a measured one from the Crystallography Open Database"}, "values": {"conductivity_W_per_m_K": 4.7, "conductivity_by_axis_W_per_m_K": {"a": 4.3, "b": 4.7, "c": 5.0}, "isotopically_pure_conductivity_W_per_m_K": 4.7, "conductivity_in_100_nm_grains_W_per_m_K": 3.3, "conductivity_by_axis_within_one_100_nm_grain_W_per_m_K": {"a": 2.8, "b": 3.5, "c": 3.7}, "frequency_below_which_heat_is_carried_in_100_nm_grains_cm-1": {"50%": 87, "90%": 359}, "percent_of_heat_by_the_lowest_three_branches_in_100_nm_grains": 64, "lattice_thermal_diffusivity_mm2_per_s": 1.6, "isochoric_heat_capacity_MJ_per_m3_K": 2.9, "heat_carriers": {"median_free_path_nm": 40, "median_speed_km_per_s": 4.4, "median_lifetime_ps": 9.6, "percent_of_heat_capacity_that_carries_half_the_heat": 0.3}, "frequency_below_which_heat_is_carried_cm-1": {"50%": 73, "90%": 276}, "percent_of_heat_by_frequency_cm-1": {"0 to 50": 25, "50 to 100": 47, "100 to 150": 11, "150 to 200": 3, "200 to 250": 3, "250 to 300": 2, "300 to 350": 2, "350 to 400": 2, "400 to 450": 2, "over 450": 4}, "percent_of_heat_by_branch": {"1": 25, "2": 29, "3": 22, "4": 2, "5": 2, "6": 1, "7 to 72": 19}, "modes_that_carry_the_most_heat": [{"branch": 3, "at": "q = (1/3, 1/7, 0)", "equivalent_wavevectors": 4, "frequency_cm-1": 85, "speed_km_per_s": 7.4, "lifetime_ps": 11, "percent_of_heat": 5.3}, {"branch": 2, "at": "q = (1/3, 0, 0)", "equivalent_wavevectors": 2, "frequency_cm-1": 28, "speed_km_per_s": 4.7, "lifetime_ps": 73, "percent_of_heat": 4.9}, {"branch": 3, "at": "q = (1/3, 0, 1/7)", "equivalent_wavevectors": 4, "frequency_cm-1": 84, "speed_km_per_s": 7.0, "lifetime_ps": 10, "percent_of_heat": 4.5}, {"branch": 1, "at": "q = (1/3, 0, 0)", "equivalent_wavevectors": 2, "frequency_cm-1": 27, "speed_km_per_s": 4.6, "lifetime_ps": 66, "percent_of_heat": 4.2}, {"branch": 1, "at": "q = (0, 0, 1/7)", "equivalent_wavevectors": 2, "frequency_cm-1": 43, "speed_km_per_s": 4.6, "lifetime_ps": 33, "percent_of_heat": 4.1}, {"branch": 1, "at": "q = (0, 1/7, 0)", "equivalent_wavevectors": 2, "frequency_cm-1": 42, "speed_km_per_s": 4.5, "lifetime_ps": 27, "percent_of_heat": 3.2}, {"branch": 2, "at": "q = (0, 1/7, 1/7)", "equivalent_wavevectors": 4, "frequency_cm-1": 61, "speed_km_per_s": 4.6, "lifetime_ps": 14, "percent_of_heat": 2.8}, {"branch": 2, "at": "q = (1/3, 0, 1/7)", "equivalent_wavevectors": 4, "frequency_cm-1": 53, "speed_km_per_s": 4.8, "lifetime_ps": 14, "percent_of_heat": 2.8}], "heat_capacity_weighted_anharmonic_linewidth_percent_of_frequency": 2.3, "cubic_forces_at_classical_thermal_displacements_percent_of_harmonic": 14, "four_phonon_percent_of_heat_carrying_phonons_scattering": 10, "tunnelling_percent_of_conductivity": 16}, "ground_state": {"method": "r²SCAN+U", "program": "dft", "energy_above_hull_meV_per_atom": 5, "magnetic_order": "antiferromagnetic"}, "notes_on_the_results": {"notes": ["The conductivity would be 9% higher without four-phonon scattering, and 1% lower in the relaxation-time approximation.", "Our own correction for the longest sound waves, which phono3py's mesh samples poorly, gives 15% of the conductivity.", "The grains' walls are taken to scatter every phonon. The conductivity in grains includes 0.74 W/(m K) of tunnelling, which was calculated again with the walls' scattering added to the modes' widths. The values by axis within one grain include tunnelling.", "Tunnelling isn't calculated again for the mean values without four-phonon scattering and with one isotope of each element, but is held at 0.74 W/(m K).", "By the fitted force constants, the lowest optical mode at Γ is 126 cm⁻¹, with 67% of its kinetic energy on Ca (35% on Ca2 and 32% on Ca1) and 32% on O; and the lowest mode of the waves that double the cell, at the zone-boundary point q = (1, 0, 0), is 67 cm⁻¹, moving the atoms mostly along b, with 35% of its kinetic energy on Mn, 35% on O (11% on O3 and 11% on O2) and 30% on Ca (20% on Ca1 and 10% on Ca2). A mode can be low because its atoms are heavy, so these shares needn't show which atom is held most loosely.", "A separate calculation of its harmonic spectrum, by frozen waves, found no imaginary mode at its own wavevectors."]}, "run_times": {"this_property": ["Drawing of randomly displaced supercells: 3 s on 4 vCPUs (AMD EPYC).", "r²SCAN+U single point, 74 runs (spin-polarised): from 29 s (72 atoms, 8 k-points) to 2.3 min (120 atoms, 12 k-points) on 16 vCPUs (AMD EPYC), summing to 85 min.", "PBEsol+U single point (24 atoms, 36 k-points, spin-polarised): 20 s on 4 vCPUs (AMD EPYC).", "PBEsol+U single point (24 atoms, 189 k-points, spin-polarised): 38 s on 16 vCPUs (AMD EPYC).", "PBEsol+U relaxation (24 atoms, 36 k-points, spin-polarised, 5 steps): 19 s on 16 vCPUs (AMD EPYC).", "PBEsol+U single point with band energies, 3 runs (24 atoms, 189 k-points, spin-polarised): from 54 s (bands at 30 k-points) to 60 s (bands at 51 k-points) on 16 vCPUs (AMD EPYC), summing to 2.8 min.", "PBEsol+U DFPT permittivity and Born charges with their ground state (24 atoms, 120 k-points, 640-point k-mesh for the field's response in a reduced basis, spin-polarised): 13 min on 32 vCPUs (AMD EPYC).", "phono3py and FourPhonon, phonon Boltzmann transport with three-phonon scattering and randomly sampled four-phonon processes, after a fit of force constants to given forces (24 atoms, 294 three-phonon q-points): 8.5 min on 16 vCPUs (Intel Xeon).", "Together these used 33 vCPU-hours."]}}